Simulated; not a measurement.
{"formula": "Zr3Fe7ZnAl", "space_group": "R3m", "property": "Bader charges", "method": {"name": "r²SCAN, with Bader's analysis of the density", "program": "our DFT code", "known_error": "In our tests on over 100 crystals, our DFT code's and VASP's mean charges of an element differed by 0.01 e in the median, and by about 0.3 e at most, in perchlorates, where our DFT code's match a calculation with all the electrons."}, "notes": ["Sites are numbered by element in the order of the structure's list, and are given only where an element's atoms differ by 0.05 e or more.", "A Bader charge is not an oxidation state: in a salt it's usually smaller, and in an alloy it also counts how the atoms share the space.", "Our own script averages the atoms' charges, and gives any maximum of the density on a bond between two like atoms of a non-metal or metalloid to those atoms.", "Electrons between the atoms, as in an electride, count as an atom's unless the density has a maximum there.", "The remaining notes are on the crystal's structure and ground state.", "r²SCAN puts the magnetic metals Cr, Fe and Co too low in energy beside many of their compounds, so one that has been made can seem unstable, most of all where that element is among its competing phases.", "r²SCAN can give a metal moments that are too large, or that the real one lacks, and can choose the wrong order."], "structure": {"cell": {"a": 4.948, "c": 24.411}, "sites": [["Zr", "3a", 0, 0, 0], ["Zr", "3a", 0, 0, 0.1263], ["Zr", "3a", 0, 0, 0.5066], ["Fe", "3a", 0, 0, 0.3143], ["Fe", "9b", 0.1659, 0.8341, 0.3961], ["Fe", "9b", 0.1674, 0.8326, 0.9004], ["Zn", "3a", 0, 0, 0.815], ["Al", "3a", 0, 0, 0.6285]], "relaxed_in": "r²SCAN", "starting_structure": "a calculated one, made by putting other elements into a structure from the Materials Project or the Crystallography Open Database and relaxing it with the learned potential PET-OMat"}, "values": {"mean_charges_e": {"Zr": 1.31, "Fe": -0.56, "Zn": -0.67, "Al": 0.67}, "charges_of_unlike_sites_e": {"Zr1": 1.4, "Zr2": 1.25, "Zr3": 1.28, "Fe1": -0.5, "Fe2": -0.58, "Fe3": -0.56}, "mean_basin_volumes_Å3": {"Zr": 14.5, "Fe": 14.5, "Zn": 14.9, "Al": 12.7}}, "ground_state": {"method": "r²SCAN", "program": "our DFT code", "energy_above_hull_meV_per_atom": 60, "magnetic_order": "antiferromagnetic"}, "run_times": {"this_property": ["Our DFT code, r²SCAN single point with Bader charges (24 atoms, 256 k-points, spin-polarised): 2.2 min on 16 vCPUs (AMD EPYC)."]}}